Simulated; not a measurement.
{"formula": "Cs3HSe2O8", "space_group": "C2/c", "property": "band gap", "method": {"name": "HSE06, without phonons or spin–orbit coupling, but for the values that name the coupling", "program": "dft"}, "values": {"band_gap_eV": 6.09, "gap_type": "direct", "valence_top_at": "Γ", "conduction_bottom_at": "Γ", "least_direct_gap_eV": 6.09, "band_gap_with_spin_orbit_eV": 6.09}, "structure": {"cell": {"a": 16.083, "b": 6.425, "c": 10.975, "beta": 102.67}, "sites": [["Cs", "4e", 0, 0.2515, 0.25], ["Cs", "8f", 0.1903, 0.2784, 0.6526], ["H", "4a", 0, 0, 0], ["Se", "8f", 0.1161, 0.2129, 0.9663], ["O", "8f", 0.0098, 0.1623, 0.9484], ["O", "8f", 0.1243, 0.4329, 0.8958], ["O", "8f", 0.1552, 0.2265, 0.1172], ["O", "8f", 0.156, 0.0166, 0.903]], "relaxed_in": "r²SCAN", "starting_structure": "a calculated one from the Materials Project"}, "ground_state": {"method": "r²SCAN", "program": "dft", "energy_above_hull_meV_per_atom": 0, "band_gap_eV": 4.85, "magnetic_order": "none"}, "notes_on_the_results": {"notes": ["Spin–orbit coupling doesn't change the gap in r²SCAN on this structure, and so is taken not to change HSE06's."], "on_the_method": {"known_error": "In our tests on 19 crystals other than halides to which it gave over 6 eV, HSE06 missed the measured gap, mostly an edge of absorption, by 0.65 eV on average, and was usually too narrow."}}, "run_times": {"this_property": ["HSE06 single point with band energies (28 atoms, 15 k-points, bands at 6 k-points): 32 s on 16 vCPUs (AMD EPYC).", "r²SCAN+SOC single point with band energies (28 atoms, 24 k-points, with a search for the band edges over many further k-points): 37 s on 16 vCPUs (AMD EPYC).", "Together these used 18 vCPU-minutes.", "Of these, the runs added for a study of the band edges with spin–orbit coupling (methods run: r²SCAN+SOC) used 9.9 vCPU-minutes.", "A calculation may also rest on runs that weren't added for it."]}}